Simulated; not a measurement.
{"formula": "Ca4BiSbO", "space_group": "I4mm", "property": "Seebeck coefficient against doping and temperature", "of": {"carriers": "holes"}, "method": {"name": "Boltzmann equation at a constant relaxation time, on HSE06's bands with spin–orbit coupling, as our own script fitted them to its levels and r²SCAN's", "program": "The DFT code and BoltzTraP2 26.3.1", "known_error": "In our tests on 16 doped crystals with gaps under 1 eV in r²SCAN, it missed 66 measured coefficients by 20 μV/K in the median, and nine in ten by under 70. Our checks add no k-points between the lines that a note describes, so a value can occasionally be off by several times what they show, above all where many bands cross near an edge, as in a supercell."}, "notes": ["Each mass is that of one parabolic band with as many holes and the same conductivity or Seebeck coefficient.", "The values without an axis are for grains of all orientations side by side.", "While one sign of carrier conducts, the coefficient depends on how the relaxation time changes with energy, and not on its length. The second set of values has scattering in proportion to the density of states, which in doped crystals missed measurements by more, nearly always falling short, and sometimes had the wrong sign.", "Doping only moves the Fermi level in the static crystal's bands, which is crude at 10²¹ per cm³. Phonon drag and polarons are left out, and whether the crystal can be so doped or so heated isn't calculated.", "The remaining notes are on the crystal's structure and ground state.", "Without spin–orbit coupling, the gap in r²SCAN+rVV10 of a compound of Pb, Bi or Po can be far wider than the real one, as it is in PbTe and Bi₂Te₃.", "With spin–orbit coupling a gap in r²SCAN+rVV10 is usually too narrow, so it needn't be nearer the real one than the gap without."], "caution": "Some of these results are doubtful; see the notes after them.", "structure": {"cell": {"a": 4.687, "c": 16.396}, "sites": [["Ca", "2a", 0, 0, 0], ["Ca", "2a", 0, 0, 0.3306], ["Ca", "4b", 0, 0.5, 0.1594], ["Bi", "2a", 0, 0, 0.8015], ["Sb", "2a", 0, 0, 0.5223], ["O", "2a", 0, 0, 0.1531]], "relaxed_in": "r²SCAN+rVV10", "starting_structure": "a calculated one from the Alexandria database"}, "values": {"net_doping_per_cm3": [1e+18, 1e+19, 1e+20, 1e+21], "seebeck_coefficient_microvolt_per_K": {"300 K": [356, 183, 75, null], "600 K": [484, 293, 135, null], "900 K": [552, 358, 181, 56]}, "seebeck_coefficient_with_scattering_by_density_of_states_microvolt_per_K": {"300 K": [278, 105, 34, null], "600 K": [390, 202, 69, null], "900 K": [457, 267, 104, 0]}, "seebeck_coefficient_by_axis_microvolt_per_K": {"a": {"300 K": [350, 176, 73, null], "600 K": [477, 287, 133, null], "900 K": [548, 355, 180, 58]}, "c": {"300 K": [396, 222, 82, null], "600 K": [515, 320, 142, null], "900 K": [569, 373, 185, 48]}}, "conductivity_over_relaxation_time_1e18_per_ohm_m_s": {"300 K": [0.093, 0.86, 7.1, null], "600 K": [0.078, 0.76, 6.7, null], "900 K": [0.069, 0.68, 6.2, 39]}, "conductivity_over_relaxation_time_by_axis_1e18_per_ohm_m_s": {"a": {"300 K": [0.12, 1.1, 8.4, null], "600 K": [0.096, 0.92, 7.9, null], "900 K": [0.082, 0.81, 7.3, 47]}, "c": {"300 K": [0.037, 0.38, 4.7, null], "600 K": [0.042, 0.42, 4.4, null], "900 K": [0.041, 0.41, 4.0, 24]}}, "undoped_seebeck_coefficient_microvolt_per_K": {"600 K": -101, "900 K": -61}, "undoped_seebeck_coefficient_with_scattering_by_density_of_states_microvolt_per_K": {"600 K": -272, "900 K": -220}, "undoped_seebeck_coefficient_by_axis_microvolt_per_K": {"a": {"600 K": -158, "900 K": -111}, "c": {"600 K": 285, "900 K": 237}}, "undoped_conductivity_over_relaxation_time_1e18_per_ohm_m_s": {"600 K": 7.3e-05, "900 K": 0.0046}, "undoped_conductivity_over_relaxation_time_by_axis_1e18_per_ohm_m_s": {"a": {"600 K": 9.5e-05, "900 K": 0.006}, "c": {"600 K": 2.8e-05, "900 K": 0.002}}, "undoped_carriers_of_each_sign_per_cm3": {"600 K": 420000000000000.0, "900 K": 3e+16}, "fermi_level_below_the_valence_band_top_eV": {"300 K": [-0.04, 0.04, 0.17, null], "600 K": [-0.15, -0.02, 0.15, null], "900 K": [-0.29, -0.1, 0.11, 0.49]}, "conductivity_mass_in_electron_masses": {"300 K": [0.3, 0.33, 0.4, null], "600 K": [0.36, 0.37, 0.42, null], "900 K": [0.41, 0.42, 0.45, 0.72]}, "seebeck_mass_in_electron_masses": {"300 K": [0.34, 0.38, 0.56, null], "600 K": [0.46, 0.48, 0.57, null], "900 K": [0.53, 0.54, 0.58, 0.63]}, "highest_power_factor_over_relaxation_time_1e10_W_per_m_K2_s": {"300 K": 4.1, "600 K": 12, "900 K": 21}, "doping_at_that_power_factor_per_cm3": {"300 K": 7e+19, "600 K": 1e+20, "900 K": 2e+20}, "seebeck_coefficient_at_that_power_factor_microvolt_per_K": {"300 K": 90, "600 K": 122, "900 K": 141}, "with_a_coefficient_of_at_least_100_microvolt_per_K": {"highest_power_factor_over_relaxation_time_1e10_W_per_m_K2_s": {"300 K": 4.0}, "doping_at_that_power_factor_per_cm3": {"300 K": 5e+19}, "seebeck_coefficient_at_that_power_factor_microvolt_per_K": {"300 K": 101}}, "gap_of_these_bands_eV": 1.09}, "ground_state": {"method": "r²SCAN+rVV10", "program": "dft", "energy_above_hull_meV_per_atom": 0, "magnetic_order": "none"}, "notes_on_the_results": {"notes": ["The bands are r²SCAN's, corrected by a fit to HSE06's own levels at 46 k-points. Near the edges the fit misses a point that is left out of it by about 3 meV, on average.", "The bands have a gap of 1.09 eV, against a gap of 0.84 eV in r²SCAN with spin–orbit coupling.", "Within 0.3 eV of their top, the valence bands have maxima at Γ (one valley) and at Γ (one valley, 0.08 eV lower).", "The sums count the calculated bands' states within 1.2 eV of the band edges, with BoltzTraP2's limit on the Fermi function's argument (fd._FD_XMAX) set to 60. For the second set, our script finds the mean squared velocity at each energy in bins of 0.005 meV, on up to eight randomly shifted k-meshes.", "BoltzTraP2 interpolated the bands from 215 k-points that symmetry leaves distinct, and misses further points near the edges by about 1 meV. The crystal's lattice planes lie up to 8.2 Å apart, so each k-point near a band edge was put on a line of 12 across the zone, at right angles to those planes. As a check, the sums were repeated with lines of half as many, and with a Fourier series that is smoother from one line to the next, each time with other random shifts. That changes the given tables of Seebeck coefficients and conductivities by 1% or less, with a coefficient's size taken as at least 86 μV/K and at most 500.", "The undoped values hang on the gap, and the coefficient above all on the assumption that electrons and holes have the same relaxation time. At 600 and 900 K they hold only for a perfect crystal, since a real one's defects can outnumber so few carriers. At 300 K so few carriers cross the gap that they aren't given.", "A null Seebeck coefficient at one doping is where the Fermi level would lie over 0.5 eV beyond the gap, which wasn't calculated.", "The highest power factor is sought among the dopings of 10¹⁷ to 10²¹ per cm³ that give the coefficient the carriers' own sign, and leave the Fermi level within 0.5 eV of the gap. At 300 K its coefficient is under 100 μV/K in size, so the carriers' own conduction of heat would leave a poor thermoelectric."]}, "run_times": {"this_property": ["r²SCAN single point, 2 runs (7 atoms): 8 s (75 k-points) and 10 s (243 k-points) on 4 vCPUs (AMD EPYC).", "r²SCAN single point with band energies, 4 runs (7 atoms, 75 k-points): from 8 s (bands at 6 k-points) to 18 s (bands at 55 k-points) on 4 vCPUs (AMD EPYC), summing to 44 s.", "r²SCAN+SOC single point with band energies, 3 runs (7 atoms, 75 k-points): from 25 s (bands at 30 k-points) to 45 s (bands at 48 k-points) on 16 vCPUs (Intel Xeon), summing to 1.7 min.", "r²SCAN+SOC single point with band energies, 3 runs (7 atoms, 75 k-points): from 23 s (bands at 7 k-points) to 28 s (bands at 8 k-points) on 4 vCPUs (Intel Xeon), summing to 76 s.", "Gaussian-process model of a hybrid's correction to the bands, 3 runs: 1 s each on 4 vCPUs (AMD EPYC), summing to 3 s.", "HSE06+SOC single point with band energies, 2 runs (7 atoms, 32 k-points, light settings): 2.4 min (bands at 17 k-points) and 3.5 min (bands at 21 k-points) on 16 vCPUs (Intel Xeon).", "r²SCAN+SOC single point with band energies (7 atoms, 75 k-points, bands at 108 k-points): 43 s on 16 vCPUs (Intel Xeon).", "BoltzTraP2, band interpolation and Boltzmann transport, 3 runs (7 atoms, 16 bands): from 32 s to 46 s (both of those: 215 irreducible k-points) on 4 vCPUs (AMD EPYC), summing to 1.9 min.", "BoltzTraP2, band interpolation and search for valleys (7 atoms, 16 bands, 113 irreducible k-points): 11 s on 4 vCPUs (AMD EPYC).", "Together these used 2.5 vCPU-hours."]}}